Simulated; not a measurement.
{"formula": "Mn3In2Br8", "space_group": "C2/m", "property": "refractive index and optical absorption", "method": {"name": "r²SCAN+U+rVV10 by independent particles, moved to HSE06's gap, without excitons, local fields, phonons or spin–orbit coupling", "program": "dft", "known_error": "We have no test on magnets, and in our tests on 54 other crystals with direct gaps over 1.2 eV, it missed the refractive index measured below the gap by 3% on average."}, "notes": ["In a magnet one shift for all transitions is crude, and those within an ion's own shell, which colour many such crystals, are missing.", "Spin–orbit coupling, which is left out, may change the gap and this spectrum.", "The onsets share the error of HSE06's gap. We have no test on such magnets, and in our tests on 44 magnetic insulators of 3d metals HSE06 missed the measured gap by 0.7 eV on average.", "The remaining notes are on the crystal's structure and ground state.", "In our tests on five chlorides and bromides, the gap in r²SCAN with a U was up to 1.5 eV too narrow.", "r²SCAN+U+rVV10 can choose the wrong magnetic order, or give one to a crystal that really has none."], "values": {"refractive_index_at_long_wavelengths": 2.03, "electronic_permittivity": 4.12, "refractive_index_at_589_nm": 2.11, "refractive_index_at_589_nm_by_polarisation": {"along b": 2.07, "at 5° from c": 2.09, "nearly perpendicular to the bc plane": 2.17}, "birefringence_at_long_wavelengths": 0.082, "birefringence_at_589_nm": 0.1, "abbe_number": 16, "onset_of_direct_absorption_at_1_per_μm_eV": 3.84, "onset_above_band_gap_eV": 0.13, "onset_of_direct_absorption_at_10_per_μm_eV": 4.04, "direct_absorption_at_589_nm_per_μm": 0, "efficiency_of_an_ideal_solar_cell_0.5_μm_thick_by_direct_absorption_percent": 0.2}, "structure": {"cell": {"a": 15.837, "b": 7.842, "c": 6.859, "beta": 106.95}, "sites": [["Mn", "2a", 0, 0, 0], ["Mn", "4h", 0, 0.2591, 0.5], ["In", "4i", 0.2641, 0, 0.8361], ["Br", "4i", 0.0996, 0, 0.3981], ["Br", "4i", 0.3918, 0, 0.5569], ["Br", "8j", 0.0967, 0.24, 0.8924]], "relaxed_in": "r²SCAN+U+rVV10 (U = 1.7 eV on Mn)", "starting_structure": "a calculated one from the Alexandria database"}, "ground_state": {"method": "r²SCAN+U+rVV10", "program": "dft", "energy_above_hull_meV_per_atom": 48, "magnetic_order": "antiferromagnetic"}, "notes_on_the_results": {"notes": ["Every transition is moved up by 0.56 eV, which makes the least direct gap 3.80 eV, as in HSE06. The band gap in HSE06 is 3.71 eV, and without phonons nothing is absorbed between the two.", "The transition across r²SCAN+U+rVV10's least direct gap is forbidden or nearly so: its Kane energy 2|p|²/m is under 0.01 eV. The first transition at that point whose mean Kane energy is 1 eV or more lies 0.57 eV higher.", "The polarisations' onsets lie close together: their spread, from where one reaches 1 per μm to where all do, is 0.07 eV.", "Up to 11 eV, the mean ε₂, smoothed by 0.1 eV, has a peak of 5.4 at 6.1 eV."]}, "run_times": {"this_property": ["HSE06 single point with band energies (26 atoms, 8 k-points, bands at 9 k-points, spin-polarised): 56 s on 32 vCPUs (Intel Xeon).", "r²SCAN+U+rVV10 single point with independent-particle optics (26 atoms, 64 k-points, 298 bands, k·p interpolation between the k-points, spin-polarised): 3.5 min on 16 vCPUs (AMD EPYC).", "r²SCAN+U+rVV10 single point with independent-particle optics (26 atoms, 64 k-points, 1 k-point for the optics, 88 empty bands, spin-polarised): 2.8 min on 16 vCPUs (Intel Xeon).", "Together these used 2.2 vCPU-hours."]}}